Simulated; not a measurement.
{"fragment": "SiH3N(CH3)2", "formula": "SiC2H9N", "covered_by": "PF3*, 6 in the cell, or 3.8 a nm²", "face": "IrSi(011)", "about": "Part of a network of reactions for the thermal atomic layer deposition of IrSi on itself. The slab was cut from the crystal at rev-vdW-DF2's lattice (a = 5.556, b = 3.295, c = 6.265 Å), and is 7.4 Å thick, with its lowest 50% of atoms held and Si outermost. In rev-vdW-DF2 it had the lowest surface energy, by only 1 to 3%, of 38 endings of 9 low-index faces that aren't polar, each in its smallest cell, at chemical potentials midway between those of the film's equilibria with its two neighbouring solids. In rev-vdW-DF2's tests of this slab with Cl, CO and an adatom, a finer k-mesh than the energies' moved an energy of adsorption by up to 0.03 eV (1.6%), and more held layers by 0.07 eV (4.1%), where the percentages are of those energies' mean size.", "method": "Plane-wave PAW DFT in our DFT code. rev-vdW-DF2 made the structures and vibrations, from starts that learned potentials proposed, and r²SCAN+rVV10, optB88-vdW and RPBE are single points on those structures. optB88-vdW is close kin to rev-vdW-DF2, so their agreement shows little. RPBE has no dispersion, so it binds large fragments too weakly, to the slab and to each other. A star marks what is adsorbed. Energies are electronic, with no zero-point energy unless they say so. PET-MAD ran with D3 dispersion. The slab is Ir48Si48, with its lowest 48 atoms held, in a cell of 1.57 nm² by 27.5 Å, with a dipole correction. Its k-mesh is 2×2 shifted for structures and 2×2 shifted for energies, which are extrapolated from a Gaussian smearing of 0.2 eV. Each energy had a search for lower electronic states. rev-vdW-DF2's also tested for a magnet, and the other methods have spin only where it found one. In a bond or a structure the slab's atoms are marked (s) and the layer's (l), and z is from the slab's highest atom under the layer alone. Atoms count as bonded within 1.22 times the sum of their covalent radii plus 0.1 Å, and hollows of different stacking aren't told apart. Wavenumbers are with the slab held still, so by the reduced mass the stretch of a bond to one of its atoms is too low, by up to about half where that atom is much the lighter. The layer is held still too, so the stretch of a heavy atom's bond to one of its light atoms can be several times too low. The layer's copies are spectators, and whatever the equation names is added to them. Every structure has that same count, which stay whole on the slab but are arranged anew, and its energy is taken against the layer alone, as its own search arranged it, which needn't be the lowest way. What is added can squeeze the spectators into the rest of a small cell, which can cost more than on a wide face at this coverage. Only a metal atom that is added, bare or in a complex, may bond to spectators, and not if one of its ligands is their like. Any other bond to one counts as another species, and so as another step. Whether such a layer would form, or last at a process's temperature, isn't tested here.", "the_layer_alone_in_rev-vdW-DF2": {"copies_by_their_bonds": {"P to 1 Ir": 6}}, "known_errors": ["Against 9 binding energies of H, O and small molecules on Ru, Rh and Ir, derived from measurements, the mean absolute error was 0.33 eV (29% of the mean size) in rev-vdW-DF2, 0.49 (43%) in r²SCAN+rVV10, 0.33 (29%) in optB88-vdW and 0.29 (25%) in RPBE. In rev-vdW-DF2, all of them were too strong. RPBE's error is mostly that of NH₃ and two alkanes, which it binds too weakly or not at all. In rev-vdW-DF2, 7 differences between them of over 0.2 eV (0.61 on average) were 25% off, and 100% had the right sign. So rev-vdW-DF2 missed our pass mark (0.2 eV and 25%, with differences under 50% off and 85% right in sign). Trends between faces are barely tested. No measured case had a halogen, a precursor or a large ligand, or was on Mo or a compound.", "That check is of clean faces. Among spectators only two values were checked, water's binding among O on Ru and CO's barrier to burning among O on Rh (with 0.44 of a layer, against the measured 0.5), and the mean absolute error was 0.18 eV (20% of the mean size) in rev-vdW-DF2, 0.33 (37%) in r²SCAN+rVV10, 0.18 (21%) in optB88-vdW and 0.27 (30%) in RPBE. These are too few for a pass.", "A lower arrangement may exist. A fragment that is no step's reactant has seldom had such a start.", "Of 161 random states and tops on covered faces, a search twice as long from another seed found one lower by over 0.1 eV for 29 (18%), by 1.12 eV at most, and only a higher one for 25. It found one for 1 of the 2 that had none.", "In 14 random cases with no spin in the narrower cells, VASP's r²SCAN+rVV10 gave the saddles' heights over their two ends within 0.008 eV of this program's on average (1.0% of their mean size), and 0.04 eV at worst."], "search": "The learned potential PET-MAD relaxed 56 starts, and then 32 changes to the lowest. The starts brought the free molecule down onto the layer or into a hole in it, or took its poses from the clean face, so a lower form may lie behind a barrier. Some were set aside, as a spectator broke up (19 starts); it broke up (3 starts). Another learned potential relaxed the lowest again. DFT relaxed 5 of the proposed structures.", "reaction": "SiH3N(CH3)2(g) → SiH3N(CH3)2*", "its_energy_eV": {"covered": {"rev-vdW-DF2": -0.73, "r²SCAN+rVV10": -0.92, "optB88-vdW": -0.87, "RPBE": 1.01, "range": "1.93 eV, 219% of their mean size (0.19 eV without RPBE)", "signs": "differ, but only by RPBE's"}, "clean": {"rev-vdW-DF2": -1.49, "r²SCAN+rVV10": -1.75, "optB88-vdW": -1.49, "RPBE": -0.35}}, "rise_from_the_clean_face_eV": {"rev-vdW-DF2": 0.76, "r²SCAN+rVV10": 0.83, "optB88-vdW": 0.62, "RPBE": 1.36, "range": "0.74 eV, 83% of their mean size (0.21 eV without RPBE)", "signs": "agree"}, "in_rev-vdW-DF2": {"bonded": "N to 1 Si", "bonded_on_the_clean_face": "N to 1 Si", "bonds_to_the_slab_Å": {"N5–Si(s)": [2.08]}, "own_bonds_Å": {"C1–N5": 1.5, "N5–C6": 1.5, "N5–Si10": 1.85, "Si10–H11": 1.49, "Si10–H12": 1.48, "Si10–H13": 1.47}, "bader_charge_e": 0.08, "bader_charges_e": {"C1": 0.26, "N5": -1.47, "C6": 0.23, "Si10": 2.72}, "work_function_eV": {"the_layer_alone": 5.29, "with_it": 4.71}, "wavenumbers_cm-1": "84 98 125 150 206 220 271 298 310 336 372 437 608 657 685 857 905 936 954 970 1074 1087 1147 1196 1381 1406 1411 1427 1437 1448 2195 2235 2272 2903 2938 2986 3004 3012 3093", "to_the_nearest_spectators_Å": ["H4–F(l) 2.42", "H2–F(l) 2.60", "Si10–F(l) 3.29"], "structure_Å": "C1 0.00 0.00 2.77; H2 0.88 -0.65 2.79; H3 -0.39 0.13 3.80; H4 -0.78 -0.46 2.16; N5 0.34 1.34 2.19; C6 -0.95 2.12 2.11; H7 -1.63 1.62 1.41; H8 -1.41 2.17 3.11; H9 -0.75 3.14 1.74; Si10 1.39 2.28 3.39; H11 0.44 3.08 4.21; H12 2.08 1.29 4.24; H13 2.30 3.14 2.61; Si(s) 1.03 1.12 0.24; F(l) -3.15 -0.94 2.32; F(l) 2.16 -2.90 2.70; F(l) 0.77 5.29 2.23"}, "doubts": ["Some of these results are doubtful; see the notes after them."], "notes_on_the_results": {"doubts": ["SiH3N(CH3)2* on the clean face has a pose 0.61 eV lower in rev-vdW-DF2 that counts as broken, though its Si–H distance is only 2.02 Å, so its energy depends on where a bond is taken to end.", "In rev-vdW-DF2 1 of 5 starts of SiH3N(CH3)2* on the clean face didn't stay as they were. The lowest of those became SiH2N(CH3)2* + H*, 0.61 eV below the given state, which may be short-lived.", "On PET-MAD 19 of 112 starts of SiH3N(CH3)2* on the clean face broke up, so it may split as it lands. Its state is only the lowest that stayed whole."]}, "run_times": ["a search for a fragment's layers with the learned potential PET-MAD (144 atoms): 4,819 s on 16 vCPUs (AMD EPYC).", "anneals by molecular dynamics, and relaxations with a learned potential, and not DFT (120 atoms): 139 s on one shared H100.", "relaxations with a learned potential, and not DFT, 2 runs (120 to 133 atoms): 1 to 2 s each on one shared H100.", "rev-vdW-DF2 relaxation of a slab in our DFT code, 10 runs (120 to 133 atoms): 153 to 755 s each on 16 vCPUs (AMD EPYC).", "rev-vdW-DF2 single point on a slab in our DFT code, with a search for lower electronic states, 5 runs (120 to 133 atoms): 55 to 695 s each on 16 vCPUs (AMD EPYC).", "a search for a fragment's poses with the learned potential PET-MAD (109 atoms): 1,099 s on 16 vCPUs (AMD EPYC).", "a search for a fragment's poses among spectators with the learned potential PET-MAD, 2 runs (133 atoms): 549 to 729 s each on 16 vCPUs (AMD EPYC).", "r²SCAN+rVV10 single point on a slab in our DFT code, with a search for lower electronic states, 2 runs (120 to 133 atoms): 240 to 335 s each on 16 vCPUs (AMD EPYC).", "optB88-vdW single point on a slab in our DFT code, with a search for lower electronic states, 2 runs (120 to 133 atoms): 74 to 100 s each on 16 vCPUs (AMD EPYC).", "RPBE single point on a slab in our DFT code, with a search for lower electronic states, 2 runs (120 to 133 atoms): 52 to 57 s each on 16 vCPUs (AMD EPYC).", "rev-vdW-DF2 force constants of an adsorbate by finite differences in our DFT code, 3 runs (133 atoms): 677 to 1,199 s each on 16 vCPUs (AMD EPYC)."]}